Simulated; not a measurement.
{"formula": "PdGa6Ge2", "space_group": "P-62m", "property": "Bader charges", "method": {"name": "r²SCAN, with Bader's analysis of the density", "program": "our DFT code", "known_error": "In our tests on over 100 crystals, our DFT code's and VASP's mean charges of an element differed by 0.01 e in the median, and by about 0.3 e at most, in perchlorates, where our DFT code's match a calculation with all the electrons."}, "notes": ["Sites are numbered by element in the order of the structure's list, and are given only where an element's atoms differ by 0.05 e or more.", "A Bader charge is not an oxidation state: in a salt it's usually smaller, and in an alloy it also counts how the atoms share the space.", "Our own script averages the atoms' charges, and gives any maximum of the density on a bond between two like atoms of a non-metal or metalloid to those atoms.", "Electrons between the atoms, as in an electride, count as an atom's unless the density has a maximum there."], "structure": {"cell": {"a": 6.85, "c": 3.925}, "sites": [["Pd", "1a", 0, 0, 0], ["Ga", "3f", 0.383, 0, 0], ["Ga", "3g", 0.7446, 0, 0.5], ["Ge", "2d", "1/3", "2/3", 0.5]], "relaxed_in": "r²SCAN", "starting_structure": "a calculated one from the Open Quantum Materials Database"}, "values": {"mean_charges_e": {"Pd": -0.94, "Ga": 0.32, "Ge": -0.49}, "charges_of_unlike_sites_e": {"Ga1": 0.29, "Ga2": 0.35}, "mean_basin_volumes_Å3": {"Pd": 19.4, "Ga": 16.4, "Ge": 20.7}}, "ground_state": {"method": "r²SCAN", "program": "our DFT code", "energy_above_hull_meV_per_atom": 147, "magnetic_order": "none"}, "run_times": {"this_property": ["Our DFT code, r²SCAN single point with Bader charges (9 atoms, 637 k-points): 26 s on 4 vCPUs (AMD EPYC)."]}}